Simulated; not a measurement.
{"formula": "Cr2AlC", "space_group": "P6_3/mmc", "property": "relaxed structure and ground state", "method": {"name": "r²SCAN0", "program": "dft", "in_general": "The crystal is relaxed with density functional theory in a plane-wave PAW code, using r²SCAN0, a hybrid of r²SCAN with a quarter of exact exchange, with spin. DFT starts from a learned potential's guess (PET-MAD or PET-OMat) where that lies near the starting structure, and from the starting structure too where the guess goes far. A few collinear magnetic orders are tried wherever a moment survives, and the relaxation keeps the starting symmetry unless such an order lowers it. All this is at 0 K, for perfectly ordered crystals, without zero-point energy, spin–orbit coupling, a Hubbard U or long-range dispersion forces. Here r²SCAN relaxes each crystal first and searches its magnetic orders. r²SCAN0 then relaxes it again on a coarser k-mesh, and its energy is corrected to the usual mesh by the change that r²SCAN shows between the two. In HSE06, where we tested it, that leaves an error of about 2 meV per atom in an insulator, and up to 20 in a metal. Where both functionals give a crystal no moments and a gap of over 0.15 eV, and r²SCAN shows that the coarser mesh displaces its structure, that is corrected in the same way."}, "notes": ["r²SCAN0 began from r²SCAN's result, and ran on a coarser k-mesh. Its energy is corrected to the usual mesh by the change that r²SCAN shows between the two, which in a metal leaves it uncertain by 5 to 20 meV per atom."], "caution": "Some of these results are doubtful; see the notes after them.", "structure": {"cell": {"a": 2.978, "c": 13.337}, "sites": [["Cr", "4f", "1/3", "2/3", 0.5853], ["Al", "2c", "1/3", "2/3", 0.25], ["C", "2a", 0, 0, 0]], "relaxed_in": "r²SCAN0", "starting_structure": "a calculated one from the Materials Project", "before_relaxation": {"space_group": "P6_3/mmc", "cell": {"a": 2.825, "c": 12.601}, "sites": [["Cr", "4f", "1/3", "2/3", 0.5851], ["Al", "2c", "1/3", "2/3", 0.25], ["C", "2a", 0, 0, 0]]}}, "values": {"volume_Å3_per_atom": 12.8, "density_g_per_cm3": 4.64, "formation_energy_eV_per_atom": 0.128, "band_gap_eV": 0.0, "magnetic_order": "ferromagnetic", "net_spin_moment_μB_per_formula_unit": 5.74, "largest_atomic_spin_moment_μB": 2.74}, "notes_on_the_results": {"notes": ["Relaxed Cr₂AlC: space group P6_3/mmc, 8 atoms in the primitive cell, 12.80 Å³ per atom, 4.64 g/cm³", "Neighbours: Cr has 3 C at 2.06 Å, 3 Al at 2.79 Å and 9 Cr (3 at 2.85 and 6 at 2.98 Å). Al has 6 Cr at 2.79 Å and 6 Al at 2.98 Å [anticuboctahedron]. C has 6 Cr at 2.06 Å [CCr₆ octahedron].", "Formation energy: 0.128 eV per atom, from antiferromagnetic bcc Cr (space group Im-3m), fcc Al (space group Fm-3m) and graphite (space group P6_3/mmc).", "Magnetism: ferromagnetic, with a net moment of 5.74 μB per formula unit (μ₀M = 1.306 T). The moments within atomic spheres, whose radii are about 0.4 of each atom's shortest bond and so grow with it, are Cr 2.74, Al −0.21, C −0.55 μB. r²SCAN searched the magnetic orders from 15 collinear starts, and its best with opposed spins was then relaxed in r²SCAN0 too. In r²SCAN0 that lies 28 meV per Cr above parallel spins, give or take 40 on these k-meshes, which is too little to rank them. In r²SCAN itself, the best order with opposed spins lies 75 meV per Cr below parallel spins.", "The d or f electrons can settle in several states. Started with a U on them, they end 168 meV per atom lower than from the usual start, before r²SCAN0 moves any atom, and that state is given. The U itself isn't in the result. In a magnetic alloy or element, r²SCAN0 has several states of the d orbitals, and one of lower symmetry may lie below this one. In our tests in HSE06 one did in four of eight such metals, by 0.04 to 0.21 eV per atom. Opposed spins can themselves lower the symmetry and reach such a state, so the difference between the two orders may be off by as much.", "r²SCAN had relaxed the crystal to 11.27 Å³ per atom.", "Band gap (r²SCAN0): none, so it is a metal."], "on_the_method": {"caveats": ["The U itself isn't in the result. In a magnetic alloy or element, r²SCAN0 has several states of the d orbitals, and one of lower symmetry may lie below this one. In our tests in HSE06 one did in four of eight such metals, by 0.04 to 0.21 eV per atom. Opposed spins can themselves lower the symmetry and reach such a state, so the difference between the two orders may be off by as much."]}}, "run_times": {"this_calculation": ["r²SCAN single point, 20 runs: from 6 s (8 atoms, 432 k-points, light settings) to 41 s (16 atoms, 504 k-points, spin-polarised) on 4 vCPUs, summing to 5.7 min.", "r²SCAN single point (16 atoms, 468 k-points, spin-polarised): 22 s on 16 vCPUs (AMD EPYC).", "r²SCAN relaxation, 3 runs (spin-polarised, 6 steps): from 12 s (8 atoms, 507 k-points) to 60 s (8 atoms, 1,156 k-points) on 4 vCPUs (Intel Xeon), summing to 2.0 min.", "r²SCAN relaxation, 3 runs (spin-polarised): from 8 s (8 atoms, 507 k-points, 7 steps) to 18 s (16 atoms, 216 k-points, 10 steps) on 16 vCPUs, summing to 43 s.", "r²SCAN single point, 3 runs (8 atoms, 432 k-points, spin-polarised, light settings): 19 s to 2.5 min each on 4 vCPUs, summing to 4.0 min.", "r²SCAN0 single point, 6 runs (spin-polarised): from 74 s (8 atoms, 200 k-points) to 22 min (16 atoms, 100 k-points) on 16 vCPUs (AMD EPYC), summing to 33 min.", "r²SCAN0 relaxation, 2 runs (spin-polarised, 6 steps): 7.4 min (8 atoms, 200 k-points) and 39 min (16 atoms, 100 k-points) on 16 vCPUs.", "Together these used 22 vCPU-hours."]}}